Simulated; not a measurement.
{"formula": "YCuAl2", "space_group": "Cmcm", "property": "Bader charges", "method": {"name": "r²SCAN, with Bader's analysis of the density", "program": "our DFT code", "known_error": "In our tests on over 100 crystals, our DFT code's and VASP's mean charges of an element differed by 0.01 e in the median, and by about 0.3 e at most, in perchlorates, where our DFT code's match a calculation with all the electrons."}, "notes": ["A Bader charge is not an oxidation state: in a salt it's usually smaller, and in an alloy it also counts how the atoms share the space.", "Our own script averages the atoms' charges, and gives any maximum of the density on a bond between two like atoms of a non-metal or metalloid to those atoms.", "Electrons between the atoms, as in an electride, count as an atom's unless the density has a maximum there."], "caution": "Some of these results are doubtful; see the notes after them.", "structure": {"cell": {"a": 4.035, "b": 17.857, "c": 4.197}, "sites": [["Y", "4c", 0, 0.1086, 0.25], ["Cu", "4c", 0, 0.3277, 0.25], ["Al", "4c", 0, 0.461, 0.25], ["Al", "4c", 0, 0.7493, 0.25]], "relaxed_in": "r²SCAN", "starting_structure": "a calculated one from the Alexandria database"}, "values": {"mean_charges_e": {"Y": 1.64, "Cu": -2.43, "Al": null}, "mean_basin_volumes_Å3": {"Y": 16.6, "Cu": 25.9, "Al": 15.3}, "electrons_outside_the_atoms_per_formula_unit": null}, "ground_state": {"method": "r²SCAN", "program": "our DFT code", "energy_above_hull_meV_per_atom": 27, "magnetic_order": "none"}, "notes_on_the_results": {"notes": ["The density has maxima away from the nuclei, whose 0.43 electrons per formula unit belong to no atom.", "Some are so faint that a small change of the density could remove them. Al has +0.61 e with them and about +0.39 without, so its charge is not settled.", "The basins leave out 3% of the cell, where the density is under 0.001 electrons per bohr³ or belongs to no atom.", "The remaining notes are on the crystal's structure and ground state.", "Another structure of this formula, one from Alexandria in space group R-3m, lies 8 meV per atom below the crystal."]}, "run_times": {"this_property": ["Our DFT code, r²SCAN single point with Bader charges (8 atoms, 576 k-points): 32 s on 4 vCPUs (AMD EPYC)."]}}